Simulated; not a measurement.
{"formula": "HgZn3Te4", "space_group": "Pmn2_1", "property": "surface energy and band edges", "of": {"face": "(0 1 0)", "termination": "HgZnTe, with Te at 0.13 Å beneath it as cut"}, "method": {"name": "r²SCAN+rVV10 on a slab, with HSE06 for the band edges that are marked so", "program": "dft", "known_error": "In our tests on ten faces, ionisation energies were on average 0.4 eV off in HSE06 and 0.8 in r²SCAN, and up to 1.1 and 1.7 too low (MgO), and seven faces' affinities 0.3 and 0.4 eV off on average, and up to 0.9 and 1.2; the surface energy is untested."}, "notes": ["The cut breaks 3.2 Hg–Te (2.83 Å) and 3.2 Zn–Te (2.63 Å) bonds per nm², for the two new faces together.", "The slab is bare and stoichiometric. A learned potential (PET-OMat) chose its cut and starting positions, from which r²SCAN+rVV10 relaxed it, with its middle held. A reconstruction may have been missed.", "The remaining notes are on the crystal's structure and ground state.", "Without spin–orbit coupling, a narrow gap in r²SCAN+rVV10 of a compound of Sb, Te, Hg or Tl can be too wide as well as too narrow.", "With spin–orbit coupling a gap in r²SCAN+rVV10 is usually too narrow, so it needn't be nearer the real one than the gap without."], "values": {"surface_energy_J_per_m2": 0.33, "ionisation_energy_eV": 5.25, "electron_affinity_eV": 4.07, "ionisation_energy_hse06_eV": 5.5, "electron_affinity_hse06_eV": 3.85, "gap_at_face_eV": 1.18, "tensile_surface_stress_averaged_over_directions_N_per_m": 0.2, "outer_atoms_move_out_from_slab_middle_A": {"Zn": -0.67, "Hg": -0.61, "Te": 0.2}}, "structure": {"cell": {"a": 8.719, "b": 7.549, "c": 7.193}, "sites": [["Hg", "2a", 0, 0.1658, 0], ["Zn", "2a", 0, 0.8273, 0.4953], ["Zn", "4b", 0.2496, 0.335, 0.4935], ["Te", "2a", 0, 0.1617, 0.3906], ["Te", "2a", 0, 0.8155, 0.8617], ["Te", "4b", 0.2388, 0.6594, 0.3604]], "relaxed_in": "r²SCAN+rVV10", "starting_structure": "a calculated one from the Alexandria database", "slab": {"atoms": 48, "thickness_A": 22.6, "surface_cell": {"a": 7.19, "b": 8.72, "gamma": 90.0}}}, "ground_state": {"method": "r²SCAN+rVV10", "program": "dft", "energy_above_hull_meV_per_atom": 9, "magnetic_order": "none"}, "notes_on_the_results": {"notes": ["The values leave out spin–orbit coupling, which takes the crystal's gap from 1.18 to 0.93 eV, and can move both band edges.", "Another cut of this face gives 0.37 J/m²."]}, "run_times": {"this_property": ["The learned potential PET-OMat, first guess at the structure, which DFT may not use (16 atoms): 12 s on 4 vCPUs (Intel Xeon).", "The learned potential PET-OMat, screening and relaxations of candidate slabs, 4 runs (at most 128 atoms): from 53 s (1 face) to 5.5 min (13 faces) on 16 vCPUs (AMD EPYC), summing to 9.1 min.", "r²SCAN+rVV10 relaxation in a fixed cell, 2 runs (32 atoms, 6 k-points, cell with vacuum): 76 s (5 steps) and 1.9 min (6 steps) on 4 vCPUs (Intel Xeon 6975P-C).", "r²SCAN+rVV10 relaxation in a fixed cell (32 atoms, 9 k-points, cell with vacuum, 4 steps): 43 s on 16 vCPUs (Intel Xeon).", "r²SCAN+rVV10 single point, 3 runs (32 atoms, cell with vacuum): from 15 s (9 k-points) to 19 s (6 k-points) on 16 vCPUs, summing to 50 s.", "r²SCAN+rVV10 single point, 3 runs (16 atoms): from 22 s (3×3×3 k-mesh) to 33 s (30 k-points) on 4 vCPUs (Intel Xeon), summing to 88 s.", "r²SCAN+rVV10 relaxation in a fixed cell, 7 runs (cell with vacuum): from 31 s (32 atoms, 6 k-points, 6 steps) to 59 s (48 atoms, 6 k-points, 5 steps) on 16 vCPUs (AMD EPYC), summing to 5.6 min.", "r²SCAN+rVV10 single point, 9 runs (cell with vacuum): from 14 s (32 atoms, 4 k-points) to 39 s (48 atoms, 9 k-points) on 16 vCPUs (AMD EPYC), summing to 4.0 min.", "r²SCAN+rVV10 single point, 4 runs (32 atoms, 4 k-points, cell with vacuum): 29 to 57 s each on 4 vCPUs (AMD EPYC), summing to 3.0 min.", "r²SCAN+rVV10 single point with band energies, 5 runs (48 atoms, cell with vacuum): from 74 s (9 k-points, bands at 16 k-points) to 1.7 min (9 k-points, bands at 20 k-points) on 16 vCPUs (AMD EPYC), summing to 6.9 min.", "r²SCAN+rVV10 single point with band energies, 2 runs (16 atoms, bands at 1 k-point): 15 s (3×3×3 k-mesh) and 18 s (36 k-points) on 4 vCPUs (AMD EPYC).", "HSE06 single point with band energies (16 atoms, 36 k-points, bands at 2 k-points): 33 s on 32 vCPUs (AMD EPYC).", "HSE06 single point, 5 runs (32 atoms, 4 k-points, cell with vacuum): 60 to 87 s each on 16 vCPUs (AMD EPYC), summing to 6.1 min.", "Together these used 9.7 vCPU-hours.", "These runs were for 5 cuts of its faces together."]}}